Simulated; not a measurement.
{"formula": "Rb4CeNp3S8", "space_group": "R-3m", "property": "a calculation that gave no result", "of": {"calculation": "the phonons' Boltzmann equation", "settings": {"functional": "r2SCAN", "temperature": 300, "grain": 100}}, "method": {"name": "the phonons' Boltzmann equation, for the crystal as relaxed in r²SCAN+rVV10", "program": "dft"}, "notes": ["The remaining notes are on the crystal's structure and ground state.", "r²SCAN leaves the 4f electron of trivalent Ce at the Fermi level, which can make an insulator a metal. A partly filled 4f shell has several states in r²SCAN, and a calculation can end in one that is up to 0.1 eV per atom above the lowest.", "A partly filled 5f shell has several states in r²SCAN, and a calculation can end in one that is up to 0.1 eV per atom above the lowest, with another gap and another ranking of the magnetic orders.", "The ground state's moments on neptunium are the spins alone, without the orbital moments that spin–orbit coupling brings. The real moments on neptunium, and their order, may be quite different, or they may vanish.", "r²SCAN puts the filled 5f levels of neptunium too high and the empty ones too low, so the real gap may be much wider than r²SCAN's.", "The ground state's two gaps alone don't show whether spin–orbit coupling has inverted the bands.", "With spin–orbit coupling a gap in r²SCAN+rVV10 is usually too narrow, unless the bands are inverted, so it needn't be nearer the real one than the gap without.", "r²SCAN+rVV10 can choose the wrong magnetic order, or give one to a crystal that really has none."], "caution": "The crystal's structure or ground state is in some doubt; see the notes after the results.", "structure": {"cell": {"a": 8.382, "c": 22.771}, "sites": [["Rb", "3a", 0, 0, 0], ["Rb", "9e", 0.5, 0, 0], ["Ce", "3b", 0, 0, 0.5], ["Np", "9d", 0.5, 0, 0.5], ["S", "6c", 0, 0, 0.2319], ["S", "18h", 0.1651, 0.8349, 0.1007]], "relaxed_in": "r²SCAN+rVV10", "starting_structure": "a calculated one from the Alexandria database"}, "ground_state": {"method": "r²SCAN+rVV10", "program": "dft", "energy_above_hull_meV_per_atom": 0, "magnetic_order": "ferromagnetic", "kind_of_order_is_decided_in_this_method": false}, "notes_on_the_results": {"notes": ["The conductivity isn't settled, since in 2 of the first 2 pairs of displaced supercells the electrons settled with other magnetic moments than the crystal's at rest.", "The remaining notes are on the crystal's structure and ground state.", "The magnetic order is undecided, since the lowest states are too close to rank with confidence.", "The gap depends on the order: in r²SCAN+rVV10 and on the same k-points, another state, with opposed spins and no net moment, has a gap that is 0.08 eV wider."]}, "run_times": {"this_calculation": ["Drawing of randomly displaced supercells: 2 s on 4 vCPUs (Intel Xeon).", "r²SCAN+rVV10 single point, with its SCF unconverged, 5 runs (spin-polarised): from 21 min (48 atoms, 18 k-points) to 2.2 h (80 atoms, 12 k-points) on 16 vCPUs, summing to 4.9 h.", "r²SCAN+rVV10 single point, 3 runs (spin-polarised): from 50 min (48 atoms, 18 k-points) to 6.1 h (80 atoms, 12 k-points) on 32 vCPUs, summing to 8.6 h.", "r²SCAN+rVV10 single point, out of memory (80 atoms, 12 k-points, spin-polarised): 1 s on 32 vCPUs (AMD EPYC).", "Together these used 352 vCPU-hours."]}}